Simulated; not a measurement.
{"formula": "Zr3Zn4Sn2", "space_group": "C2/m", "property": "optical response and colour of a metal", "method": {"name": "r²SCAN", "program": "dft", "known_error": "In our tests on 21 metals, its reflectance near 633 nm missed the measured one by 4 percentage points in the median, but by 19 to 28 in copper, TiN and AuAl₂, and in an earlier test by 38 in VN."}, "notes": ["The spectrum is that of independent particles, without local fields or spin–orbit coupling. The free electrons' damping isn't calculated, but taken as 0.1 eV. The transitions between bands are smeared by 0.1 eV, and their lifetimes, which would smooth peaks and dips, are left out.", "A reflectance is a flat surface's at normal incidence, and the colour is that of its mirror reflection in daylight. They and ε are means over polarisations. The film is free-standing and has that mean ε, and the sunlight is AM1.5G. The sphere is far smaller than the wavelength, and a value for a range is a mean over photon energy. The dip is the lowest clear local minimum from 390 to 750 nm, and its place is only rough.", "The lowest plasmon is taken as the first energy at which ε₁ rises through zero with an ε₂ under 2, or under 5 if that zero is sharp. The strongest peak of energy loss can lie far higher. Over 8 eV ε₁ often grazes zero, so the plasmon can be many eV wide, and another zero could have counted. Its energy hasn't been tested against measurement."], "structure": {"cell": {"a": 10.232, "b": 4.42, "c": 8.283, "beta": 115.62}, "sites": [["Zr", "2a", 0, 0, 0], ["Zr", "4i", 0.3312, 0, 0.333], ["Zn", "4i", 0.0198, 0, 0.3667], ["Zn", "4i", 0.2533, 0, 0.9363], ["Sn", "4i", 0.3859, 0, 0.7218]], "relaxed_in": "r²SCAN", "starting_structure": "a calculated one from the Alexandria database"}, "values": {"unscreened_plasma_energy_of_free_electrons_eV": 2.41, "least_unscreened_plasma_energy_over_polarisations_eV": 1.79, "polarisation_of_plasmon_and_onset": "in the direction in which the crystal conducts best", "lowest_plasmon_eV": 15.5, "interband_onset_eV": null, "reflectance_percent": {"450 nm": 46, "550 nm": 48, "633 nm": 49, "650 nm": 50}, "permittivity_at_633_nm": {"ε1": 5.0, "ε2": 18}, "dip_in_reflectance": {"wavelength_nm": 430, "reflectance_percent": 46}, "interband_ε2": {"0.5 eV": 52, "0.75 eV": 40, "1 eV": 32, "1.25 eV": 25, "1.5 eV": 23, "2 eV": 18, "3 eV": 17, "5 eV": 12}, "colour_CIELAB": {"L*": 75, "a*": 1, "b*": 2, "C*": 2}, "sunlight_absorbed_by_an_opaque_piece_percent": 48, "daylight_through_a_10_nm_film_percent": 26, "width_of_hyperbolic_range_eV": 0.0, "absorption_of_a_small_sphere_in_water_um2_per_um3": {"400 to 700 nm": 12, "700 to 1350 nm": 4.9}, "mean_interband_ε2_from_800_to_2500_nm": 33}, "ground_state": {"method": "r²SCAN", "program": "dft", "energy_above_hull_meV_per_atom": 25, "magnetic_order": "none"}, "notes_on_the_results": {"notes": ["The free electrons' plasma energy is 2.41 eV (3.0 at 44° from a, 2.3 along b and 1.8 at 18° from c). The plasmon is given for light polarised in the direction in which the crystal conducts best. That polarisation's ε₁ first rises through zero at 0.38 eV, but with an ε₂ of 91 that is too damped to count as a plasmon. The lowest zero that is sharp, or has little loss, is the plasmon at 15.50 eV.", "For light polarised in the direction in which the crystal conducts best, the ε₂ of the transitions between bands is already over 1 at 0.3 eV, the lowest energy that is looked at, so no onset is given. A clear window, in which it stays under 1 just above the plasmon, is looked for only where the plasmon lies under 5 eV.", "At 633 nm, by axis, ε is −1.1 + 22i at 47° from a, 7.5 + 17i along b and 8.5 + 17i at 22° from c. Depending on the polarisation, the reflectance runs from 46 to 56%, a contrast of 10 points.", "The absorption of a small sphere of it in water has no strong, clear peak between 0.5 and 5 eV, but rises to 43 μm² per μm³ by 5 eV. The sphere's plasmon needs ε₁ near −3.5 and a small ε₂.", "From 0.56 eV to 1.26 eV, ε₁ is negative for one polarisation and positive for another, and that is the widest of several such stretches. But to count as hyperbolic it has to be larger in size than ε₂ in both, and no such range is 0.05 eV wide. Within that stretch it comes nearest at 1.04 eV, where ε is −9.8 + 35i at 50° from a and 13 + 29i at 24° from c."]}, "run_times": {"this_property": ["r²SCAN single point with independent-particle optics (9 atoms, 400 k-points, 200-point k-mesh for the optics, 122 bands, k·p interpolation between the k-points): 37 s on 16 vCPUs (AMD EPYC)."]}}